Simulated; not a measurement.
{"formula": "Na4FeU3N8", "space_group": "C2/m", "property": "refractive index and optical absorption", "method": {"name": "r²SCAN by independent particles, moved to HSE06's gap, without excitons, local fields, phonons or spin–orbit coupling", "program": "dft", "known_error": "We have no test on magnets, and in our tests on 54 other crystals with direct gaps over 1.2 eV, it missed the refractive index measured below the gap by 3% on average."}, "notes": ["Spin–orbit coupling, which is left out, may change the gap and this spectrum.", "HSE06 can open a false gap in a magnetic chalcogenide, pnictide or intermetallic compound of V, Cr, Fe, Co or Ni that is really a metal, or make a real gap far too wide: in one of our tests three times the measured one.", "The onsets share the error of HSE06's gap. In our tests on 44 magnetic insulators of 3d metals, HSE06 missed the measured gap, mostly an edge of absorption, by 0.7 eV on average, and was usually too wide.", "The remaining notes are on the crystal's structure and ground state.", "One of its competing phases is an azide, and r²SCAN makes azides too stable beside N₂. So an azide can seem stable though the real one would release energy by giving off N₂.", "In our tests against measurement, r²SCAN bound U₂N₃ too strongly, by 0.12 to 0.15 eV per atom, though it had UN's formation energy right.", "The ground state's band edges weren't searched for again with spin–orbit coupling, so its gap with that may be too wide. The ground state's two gaps alone don't show whether spin–orbit coupling has inverted the bands.", "r²SCAN can choose the wrong magnetic order, or give one to a crystal that really has none."], "caution": "Some of these results are doubtful; see the notes after them.", "structure": {"cell": {"a": 11.515, "b": 7.027, "c": 6.918, "beta": 126.36}, "sites": [["Na", "2a", 0, 0, 0], ["Na", "2b", 0, 0.5, 0], ["Na", "4e", 0.25, 0.25, 0], ["Fe", "2c", 0, 0, 0.5], ["U", "2d", 0, 0.5, 0.5], ["U", "4f", 0.25, 0.25, 0.5], ["N", "4i", 0.2234, 0, 0.67], ["N", "4i", 0.2728, 0, 0.3075], ["N", "8j", 0.0288, 0.275, 0.3068]], "relaxed_in": "r²SCAN", "starting_structure": "a calculated one from the Alexandria database"}, "values": {"refractive_index_at_long_wavelengths": 2.58, "electronic_permittivity": 6.66, "refractive_index_at_589_nm": 2.95, "refractive_index_at_589_nm_by_polarisation": {"nearly perpendicular to the ab plane": 2.25, "along b": 3.02, "at 3° from a": 3.45}, "birefringence_at_long_wavelengths": 0.696, "birefringence_at_589_nm": 1.205, "abbe_number": null, "onset_of_direct_absorption_at_1_per_μm_eV": 1.81, "onset_above_band_gap_eV": 0.04, "onset_of_direct_absorption_at_10_per_μm_eV": 2.4, "direct_absorption_at_589_nm_per_μm": 1.2, "efficiency_of_an_ideal_solar_cell_0.5_μm_thick_by_direct_absorption_percent": 24.4}, "ground_state": {"method": "r²SCAN", "program": "dft", "energy_above_hull_meV_per_atom": 47, "magnetic_order": "antiferromagnetic"}, "notes_on_the_results": {"notes": ["Every transition is moved up by 1.52 eV, which makes the least direct gap 1.80 eV, as in HSE06. The band gap in HSE06 is 1.77 eV, and without phonons nothing is absorbed between the two. The calculated cell, of 32 atoms, is nearly 8 copies of a smaller one, whose bands it folds together, so the least direct gap here may be an indirect gap of that smaller cell.", "The transition across r²SCAN's least direct gap is weak: its Kane energy 2|p|²/m is 0.01 eV, as a mean over polarisations. No transition at that point up to 3.0 eV higher has a mean Kane energy of 1 eV.", "Some polarisation reaches 1 per μm at 1.80 eV, and each has done so by 2.07 eV. But they don't all reach it at once until 2.43 eV.", "Up to 9 eV, the mean ε₂, smoothed by 0.1 eV, has peaks of 2.2 at 2.4 eV, 3.0 at 3.0 eV and 6.7 at 6.9 eV.", "Light of 589 nm lies above the direct gap, so the index there is the real part of a complex one, which we haven't tested and which can change fast with the wavelength. The mean index doesn't rise from 656 nm to 486, where it is 2.83 and 2.63, so it has no Abbe number.", "Sunlight (AM1.5G) offers 20.6 mA/cm² above the band gap of 1.77 eV, of which a film 500 nm thick on a mirror, with no reflection at its front, absorbs 18.1. With only the radiative loss of a perfect absorber with that gap, a film's efficiency would be 24.4%. That is as uncertain as the absorption near the edge.", "The shift exceeds the gap that it corrects, so the strength of the absorption near the edge is uncertain. Where that absorption is strong, the index is uncertain too, even at long wavelengths. In a magnet one shift for all transitions is crude, and those within an ion's own shell, which colour many such crystals, are missing. With uranium, spin–orbit coupling could lower the edge by anything from almost nothing to about 1.2 eV, and no value from this spectrum is corrected for that. If p, d or f levels of uranium form a band edge, spin–orbit coupling mixes them, which can brighten a weak or forbidden transition, though not one that parity forbids, and can shrink the spread between polarisations. r²SCAN misplaces the f levels of uranium, so the transitions from or to them are unreliable.", "The remaining notes are on the crystal's structure and ground state.", "The crystal's relaxation began in space group R-3m with 16 atoms in the primitive cell, and didn't keep that symmetry.", "Calculated moments can open a gap as narrow as this crystal's in one that is really a metal, as r²SCAN's do in TaSe₂, though a real gap may also be wider."]}, "run_times": {"this_property": ["HSE06 single point with band energies (32 atoms, 3×3×3 k-mesh, bands at 7 k-points, spin-polarised): 24 min on 16 vCPUs (Intel Xeon).", "r²SCAN single point with independent-particle optics, 2 runs (32 atoms, 96 k-points, spin-polarised): 55 s (1 k-point for the optics, 119 empty bands) and 43 min (178 empty bands, k·p interpolation between the k-points) on 16 vCPUs (Intel Xeon).", "Together these used 18 vCPU-hours."]}}